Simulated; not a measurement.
{"formula": "Ta3B4", "space_group": "Immm", "property": "vacancy", "of": {"defect": "B vacancy", "site": ["B", "4i", 0, 0, 0.4359], "charge": 0}, "method": {"name": "r²SCAN supercell, relaxed in a fixed cell", "program": "dft", "known_error": "In 25 pure metals the vacancy's energy was 0.3 eV from the measured one on average and up to 1.1 eV off; no alloy or metallic compound was checked, and of magnetic compounds only two oxides, whose O vacancies were 0.3 and 0.9 eV too high."}, "notes": ["It is in a supercell of 63 atoms that repeats every 9.4 Å.", "In the compound the chemical potential of B is at most its element's, and wherever it is lower, the vacancy costs less by as much.", "An element's sites are numbered in the order in which the structure lists them.", "The values leave out spin–orbit coupling."], "values": {"formation_energy_with_its_atom_put_in_its_element_eV": 0.87, "the_same_with_no_atom_moved_eV": 0.93, "element_as": "α-rhombohedral B (space group R-3m)", "change_of_net_moment_muB": 0.0}, "structure": {"cell": {"a": 3.134, "b": 3.288, "c": 13.997}, "sites": [["Ta", "2a", 0, 0, 0], ["Ta", "4j", 0.5, 0, 0.1851], ["B", "4i", 0, 0, 0.4359], ["B", "4j", 0.5, 0, 0.3663]], "relaxed_in": "r²SCAN", "starting_structure": "a measured one from the Crystallography Open Database"}, "ground_state": {"method": "r²SCAN", "program": "dft", "energy_above_hull_meV_per_atom": 0, "magnetic_order": "none"}, "notes_on_the_results": {"notes": ["Of the sites that DFT relaxed, the cheapest is B1.", "Relaxing moves the nearest atoms: 3 B by 0.01 Å outwards on average.", "A learned potential (PET-OMat) gave DFT its first guesses, and found no other low minimum by pushing the atoms around this vacancy. Also relaxed: B2, 0.65 eV higher (its largest move is Ta's 0.04 Å)."]}, "run_times": {"this_property": ["The learned potential PET-OMat, relaxations of a supercell with a vacancy (62 atoms, 2 defect positions): 31 s on 16 vCPUs (AMD EPYC).", "r²SCAN relaxation in a fixed cell, 3 runs (3×3×3 k-mesh): from 69 s to 2.0 min (both of those: 62 atoms, 5 steps) on 16 vCPUs, summing to 4.8 min.", "r²SCAN single point, 7 runs (62 atoms): from 12 s (3×3×3 k-mesh) to 2.3 min (3×3×3 k-mesh, spin-polarised) on 16 vCPUs, summing to 8.5 min.", "r²SCAN single point, 2 runs (7 atoms): 3 s (243 k-points) and 15 s (1,944 k-points) on 4 vCPUs (Intel Xeon).", "Together these used 3.7 vCPU-hours.", "Its runs, timed or not, include those on the perfect crystal, but not any shared ones behind its element's energy."]}}